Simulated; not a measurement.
{"formula": "HgZnS2", "space_group": "Cm", "property": "point defect", "of": {"defect": "interstitial H"}, "method": {"name": "HSE06 supercell at one k-point, with the atoms held where r²SCAN left them after a search in PBEsol, and corrected for its size", "program": "VASP 6.6.1, with our DFT code for the band gap and the permittivities, and pydefect 0.10.1 for the correction", "known_error": "Hydrogen's levels were 0.09 eV from measured ones on average in eight semiconductors."}, "notes": ["Charges from +1 to −1 were calculated, in a supercell of 48 atoms whose images lie 10.6 Å apart. There, at one mean-value k-point, away from Γ, VASP relaxed eleven defect structures with PBEsol, and then, with r²SCAN, the best at each charge that the defect held. A relaxation stops, often at its first step in the second functional, once it is predicted to gain under 4 meV more in the first or 8 meV in the second, and that gain is counted. One that runs out of steps may have up to 50 meV left. The size correction (after Kumagai and Oba) uses a static permittivity of 12.5 to 16.0 by axis.", "Only its likeliest places were calculated, so a lower one may have been missed. Only the nearest neighbours are listed, so longer bonds may be left out.", "A shallow level's depth isn't the hybrid's own, since the model takes its mass and permittivity from the study in r²SCAN."], "caution": "Some of these results are doubtful; see the notes after them.", "structure": {"cell": {"a": 13.21, "b": 3.96, "c": 6.98, "beta": 99.4}, "sites": [["Hg", "2a", 0, 0, 0], ["Hg", "2a", 0.2428, 0, 0.7271], ["Zn", "2a", 0.4916, 0, 0.4785], ["Zn", "2a", 0.7483, 0, 0.2392], ["S", "2a", 0.1968, 0, 0.0686], ["S", "2a", 0.4386, 0, 0.7799], ["S", "2a", 0.6703, 0, 0.5165], ["S", "2a", 0.9279, 0, 0.317]], "relaxed_in": "r²SCAN", "starting_structure": "a calculated one from the Alexandria database"}, "values": {"host_band_gap_eV": 1.52, "stable_charges": [1, 0], "transition_levels": [{"charges": "+1/0", "above_valence_band_eV": 1.52, "below_conduction_band_eV": 0.0, "kind": "shallow donor"}]}, "ground_state": {"method": "r²SCAN", "program": "our DFT code", "energy_above_hull_meV_per_atom": 29, "magnetic_order": "none"}, "notes_on_the_results": {"notes": ["VASP then ran HSE06 on two of the defect's structures and on the perfect cell, with the atoms held. Those are the states that were stable in r²SCAN or might become so, and the hybrid hasn't tested any other charge. The valence-band top is the perfect cell's highest level, moved by r²SCAN's step from its k-point to the true top, and the gap of 1.5 eV is HSE06's by our DFT code. These values leave out spin–orbit coupling, which hardly changes the ground state's gap.", "As the Fermi level rises through the gap, the defect's charge goes from +1 to 0. (+1/0) is shallow: no deeper state of its electron was found, and a hydrogen-like model with a calculated band mass of 0.13 free-electron masses binds it by under 0.01 eV. No negative state was found to be stable in the gap.", "Counting from the valence-band top, the study from r²SCAN's energies, in the same gap, has (+1/0) shallow, under 0.01 eV from the conduction-band bottom by a hydrogen-like model.", "At a charge of +1, it has 1 S at 1.32 Å.", "In HSE06 some of the charge is in a band at a charge of 0, so that state is left out.", "These further numbers aren't settled. A state at a charge of 0 isn't counted, since some of the charge is in a band. If it is counted, then by HSE06's own states, at +1 and 0, (+1/0) lies 0.79 eV inside the conduction band. The energy of so spread an electron depends on the cell. At its one k-point, the perfect crystal's lowest empty level lies 0.97 eV above the conduction-band bottom, and the electron gains up to 0.12 eV by exchange with itself.", "The remaining notes are on the crystal's structure and ground state.", "Without spin–orbit coupling, a narrow gap in r²SCAN of a compound of Sb, Te, Hg or Tl can be too wide as well as too narrow."]}, "run_times": {"this_property": ["Our DFT code, r²SCAN single point (8 atoms, 60 k-points): 12 s on 4 vCPUs (Intel Xeon).", "Our DFT code, HSE06 single point (8 atoms, 80 k-points): 56 s on 16 vCPUs (Intel Xeon).", "Our DFT code, r²SCAN single point with band energies (8 atoms, 135 k-points, bands at 4 k-points): 21 s on 4 vCPUs (Intel Xeon).", "Our DFT code, r²SCAN DFPT Γ-point phonons, permittivity and Born charges with their ground state (8 atoms, 128 k-points, further k-points of its own for the field's response): 67 s on 16 vCPUs (AMD EPYC).", "pydefect, finite-size charge corrections, 12 runs: 2 to 3 s each on 4 vCPUs, summing to 27 s.", "Its runs, timed or not, include those on the perfect crystal, and the semilocal search for the defect's structures."]}}